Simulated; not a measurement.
{"formula": "BaMg2Pt", "space_group": "Cmcm", "property": "surface energy and work function", "of": {"face": "(0 1 0)", "termination": "Ba, with 2 Mg at 1.55 Å beneath it as cut"}, "method": {"name": "r²SCAN on a slab", "program": "dft", "known_error": "In our r²SCAN tests, work functions were 0.2 eV too low on average and up to 0.7 (37 faces of 16 crystals), and five elements' mean surface energies within 21% of measurement; compounds' are untested."}, "notes": ["The surface stress is rough: in our test on one face of a metal, it went from 0.8 to 1.9 N/m with the mesh and the thickness.", "The cut breaks 22.1 Ba–Mg (3.80 Å), 5.5 Ba–Ba (4.24 Å) and 5.5 Ba–Pt (3.26 Å) bonds per nm², for the two new faces together.", "The slab is bare and stoichiometric. A learned potential (PET-OMat) chose its cut and starting positions, from which r²SCAN relaxed it. A reconstruction may have been missed, and no other thickness was tried.", "The values leave out spin–orbit coupling."], "structure": {"cell": {"a": 4.43, "b": 11.879, "c": 8.161}, "sites": [["Ba", "4c", 0, 0.0479, 0.25], ["Mg", "8f", 0, 0.3219, 0.0633], ["Pt", "4c", 0, 0.7731, 0.25]], "relaxed_in": "r²SCAN", "starting_structure": "a calculated one, made by putting other elements into a structure from the Materials Project or the Crystallography Open Database and relaxing it with the learned potential PET-OMat", "slab": {"atoms": 24, "thickness_A": 17.8, "surface_cell": {"a": 4.43, "b": 8.16, "gamma": 90.0}}}, "values": {"surface_energy_J_per_m2": 0.53, "work_function_eV": 2.09, "tensile_surface_stress_averaged_over_directions_N_per_m": 0.5, "outer_atoms_move_out_from_slab_middle_A": {"Ba": -0.1}}, "ground_state": {"method": "r²SCAN", "program": "dft", "energy_above_hull_meV_per_atom": 0, "magnetic_order": "none"}, "run_times": {"this_property": ["The learned potential PET-OMat, first guess at the structure, which DFT may not use (8 atoms): 8 s on 4 vCPUs (AMD EPYC).", "The learned potential PET-OMat, screening and relaxations of candidate slabs, 3 runs (at most 112 atoms): from 24 s (1 face) to 2.0 min (13 faces) on 16 vCPUs, summing to 2.8 min.", "r²SCAN relaxation in a fixed cell, 3 runs (cell with vacuum): from 23 s (16 atoms, 81 k-points, 4 steps) to 76 s (40 atoms, 20 k-points, 4 steps) on 16 vCPUs (Intel Xeon), summing to 2.2 min.", "r²SCAN single point, 6 runs: from 19 s (8 atoms, 1,050 k-points) to 90 s (16 atoms, 169 k-points, cell with vacuum) on 16 vCPUs, summing to 3.7 min.", "Together these used 2.3 vCPU-hours.", "These runs were for 3 cuts of its faces together."]}}